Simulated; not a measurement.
{"formula": "CuBS2", "space_group": "P2_1", "property": "piezoelectric response", "method": {"name": "r²SCAN, from the Berry phases and stresses of strained cells, the Born charges and the vibrations at Γ, at 0 K", "program": "dft", "known_error": "In our tests of r²SCAN on three crystals like wurtzite, d₃₃ was 2 to 20% from the measured one, and a soft crystal's coefficients, or those whose electrons' and atoms' parts largely cancel, can be much further off."}, "notes": ["The coefficients are the independent ones of one domain, in Voigt's notation, with x along a and y in the plane of a and b. e is for a held strain, and d for a free crystal. Both change sign in the inverted crystal.", "The remaining notes are on the crystal's structure and ground state.", "r²SCAN puts Cu's and Ag's filled d levels too high, so such a compound's gap is typically 0.6 to 1.1 eV too narrow, and can close."], "caution": "The crystal's structure or ground state is in some doubt; see the notes after the results.", "structure": {"cell": {"a": 3.927, "b": 4.74, "c": 6.786, "beta": 91.99}, "sites": [["Cu", "2a", 0.2232, 0, 0.1465], ["B", "2a", 0.0788, 0.1446, 0.63], ["S", "2a", 0.1968, 0.3287, 0.3977], ["S", "2a", 0.2686, 0.2554, 0.8613]], "relaxed_in": "r²SCAN", "starting_structure": "a calculated one from the Alexandria database"}, "values": {"largest_longitudinal_e_C_per_m2": 0.85, "largest_longitudinal_d_pC_per_N": 15.6, "largest_shear_d_pC_per_N": 36.0, "size_of_hydrostatic_d_pC_per_N": 8.2, "largest_longitudinal_g_mV_m_per_N": 149, "largest_thickness_coupling_k2_percent": 7.2, "largest_shear_thickness_coupling_k2_percent": 9.5, "largest_clamped_film_e31f_C_per_m2": 0.83, "largest_harvesting_figure_GPa": 8.0, "e_C_per_m2": {"e14": 0.2, "e16": -0.11, "e21": 0.1, "e22": -0.29, "e23": -0.75, "e25": 0.34, "e34": -0.54, "e36": 0.11}, "d_pC_per_N": {"d14": 6.0, "d16": -1.6, "d21": 11.9, "d22": -10.0, "d23": -10.1, "d25": 28.6, "d34": -17.5, "d36": -0.4}, "elastic_constants_GPa": {"C11": 100, "C12": 55.4, "C13": 43.7, "C22": 86.9, "C23": 32.0, "C33": 161, "C44": 31.0, "C55": 24.7, "C66": 41.1, "C15": -3.4, "C25": 8.4, "C35": 23.7, "C46": -7.3}}, "ground_state": {"method": "r²SCAN", "program": "dft", "energy_above_hull_meV_per_atom": 68, "magnetic_order": "none"}, "notes_on_the_results": {"notes": ["The longitudinal e is largest in size along (x, y, z) = (−0.25, 0.62, 0.74), at −0.85 C/m². Of that, −0.71 comes from the electrons with the atoms held, and −0.14 from the atoms' shifts, to which the vibration at 84 cm⁻¹ (76% Cu and 19% S, by kinetic energy) gives −0.23.", "A plate's most nearly longitudinal thickness vibration has a coupling k² of up to 7.2%, with the plate's normal along (x, y, z) = (−0.30, 0.68, 0.67). Along it, the static permittivity with the cell held is 10.1, and the stiffness against stretching is 104 GPa. A shear thickness vibration's k² is up to 9.5%, with the normal along (x, y, z) = (−0.20, 0.00, 0.98). Its motion is along (x, y, z) = (0.00, 1.00, 0.00), with an e of 0.58 C/m² in size and a stiffness at zero field of 34.2 GPa. The static permittivity along that normal is 10.6.", "In a film that its substrate holds in the plane, the transverse coefficient e₃₁,f, which is the charge on its faces for a stretch in the plane, is up to 0.83 C/m² in size, with the film's normal along (x, y, z) = (0.57, 0.82, 0.10). With that normal, e₃₁,f is −0.83 C/m² for a stretch along (x, y, z) = (−0.25, 0.05, 0.97), against +0.16 for one across that. Of the −0.83, −0.78 comes from the electrons with the atoms held, and −0.05 from the atoms' shifts. The harvesting figure e₃₁,f²/ε is up to 8.0 GPa, with the normal along (x, y, z) = (0.59, 0.80, 0.10), where the film's relative permittivity is 9.7.", "In size, the largest longitudinal d is 15.6 pC/N, along (x, y, z) = (−0.26, 0.69, 0.68). The largest voltage coefficient g of a plate with electrodes on its faces, which is d over the free crystal's permittivity, both along its normal, is 149 mV m/N, along (x, y, z) = (−0.29, 0.67, 0.68). The largest shear coefficient of any cut is 36.0 pC/N in size, with the field along b, and the shear in the plane normal to the field. The hydrostatic coefficient, which is the polarisation that an equal pressure on all sides gives, is 8.2 pC/N in size. For a field along the polar axis, in whichever sense gives the larger result, the least of the three principal strain coefficients is −17.1 pC/N.", "The remaining notes are on the crystal's structure and ground state.", "The crystal lies 68 meV per atom above another structure of this formula, one from the Materials Project in space group I-42d."]}, "run_times": {"this_property": ["r²SCAN DFPT Γ-point phonons, permittivity and Born charges with their ground state (8 atoms, 180 k-points, further k-points of its own for the field's response): 38 s on 16 vCPUs (AMD EPYC).", "r²SCAN single point with Berry-phase polarisation, 9 runs (8 atoms, 315 k-points): 33 to 79 s each on 4 vCPUs (AMD EPYC), summing to 8.0 min.", "Together these used 42 vCPU-minutes."]}}